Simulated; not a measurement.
{"formula": "PbHg2O2(SO4)", "space_group": "P-1", "property": "Bader charges", "method": {"name": "r²SCAN, with Bader's analysis of the density", "program": "our DFT code", "known_error": "In our tests on over 100 crystals, our DFT code's and VASP's mean charges of an element differed by 0.01 e in the median, and by about 0.3 e at most, in perchlorates, where our DFT code's match a calculation with all the electrons."}, "notes": ["Sites are numbered by element in the order of the structure's list, and are given only where an element's atoms differ by 0.05 e or more.", "A Bader charge is not an oxidation state: in a salt it's usually smaller, and in an alloy it also counts how the atoms share the space.", "Our own script averages the atoms' charges, and gives any maximum of the density on a bond between two like atoms of a non-metal or metalloid to those atoms.", "The values leave out spin–orbit coupling.", "The remaining notes are on the crystal's structure and ground state.", "The gap in r²SCAN is typically 20 to 30% too narrow, by our tests."], "caution": "The crystal's structure or ground state is in some doubt; see the notes after the results.", "structure": {"cell": {"a": 6.755, "b": 7.52, "c": 7.794, "alpha": 73.56, "beta": 62.99, "gamma": 65.01}, "sites": [["Pb", "2i", 0.1933, 0.3723, 0.2406], ["Hg", "2i", 0.215, 0.8519, 0.3075], ["Hg", "2i", 0.2971, 0.1328, 0.6913], ["S", "2i", 0.3053, 0.6271, 0.7839], ["O", "2i", 0.0208, 0.2873, 0.6073], ["O", "2i", 0.1241, 0.7763, 0.7086], ["O", "2i", 0.2928, 0.6936, 0.9512], ["O", "2i", 0.264, 0.4362, 0.843], ["O", "2i", 0.4155, 0.0165, 0.2431], ["O", "2i", 0.455, 0.3965, 0.3729]], "relaxed_in": "r²SCAN", "starting_structure": "a calculated one from the Open Quantum Materials Database"}, "values": {"mean_charges_e": {"Pb": 1.53, "Hg": 1.04, "S": 4.04, "O": -1.27}, "charges_of_unlike_sites_e": {"O1": -1.0, "O2": -1.42, "O3": -1.43, "O4": -1.42, "O5": -0.97, "O6": -1.41}, "mean_basin_volumes_Å3": {"Pb": 20.9, "Hg": 22.9, "S": 3.5, "O": 14.7}}, "ground_state": {"method": "r²SCAN", "program": "our DFT code", "energy_above_hull_meV_per_atom": 1, "magnetic_order": "none"}, "notes_on_the_results": {"notes": ["The remaining notes are on the crystal's structure and ground state.", "The crystal's relaxation moved far from the starting structure."]}, "run_times": {"this_property": ["Our DFT code, r²SCAN single point with Bader charges (20 atoms, 144 k-points): 28 s on 16 vCPUs (Intel Xeon)."]}}